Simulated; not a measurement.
{"formula": "Ca2HfZrN4", "space_group": "P2/m", "property": "phonon spectrum", "method": {"name": "harmonic phonons by finite displacements in r²SCAN", "program": "The DFT code for the forces and phonopy 4.13 for the interpolation, with our own scripts for the force constants and sums", "known_error": "In our tests of r²SCAN on insulators without moments, the highest optical frequency at Γ, without any longitudinal shift, was typically 1.3% from the measured one (91 crystals) and the entropy at 298 K 1.2% (62), with nine in ten within about 6 and 4%, but one soft polar mode was 30% too low."}, "notes": ["The force constants are from frozen waves at 12 distinct wavevectors, on a superlattice that is at least 11 Å across.", "The LO–TO splitting is from Born charges and ε∞ found by perturbation theory with r²SCAN.", "The sums over the modes are given whether or not the crystal survives to each temperature, and leave out anharmonicity and thermal expansion.", "An instability between the calculated wavevectors could be missed, as could a weak one to a uniform strain.", "The Debye temperature is that of a Debye spectrum with the same mean frequency, and can lie far from the usual one, which rests on the sound waves.", "The dispersion's lines are in the reciprocal axes of the conventional cell, and run from Γ up to the wave that doubles the primitive cell. A point with * is interpolated, which is least sure for the lowest branches, and can make a real mode imaginary. At ζ = 0 the longitudinal modes have their shift for that direction.", "Wavevectors q are in the reciprocal axes of the conventional cell.", "The values leave out spin–orbit coupling."], "structure": {"cell": {"a": 5.706, "b": 3.294, "c": 5.904, "beta": 108.8}, "sites": [["Ca", "1a", 0, 0, 0], ["Ca", "1e", 0.5, 0.5, 0], ["Hf", "1f", 0, 0.5, 0.5], ["Zr", "1g", 0.5, 0, 0.5], ["N", "2m", 0.236, 0, 0.7137], ["N", "2n", 0.26, 0.5, 0.2859]], "relaxed_in": "r²SCAN", "starting_structure": "a calculated one from the Alexandria database"}, "values": {"has_imaginary_modes": false, "highest_frequency_cm-1": 641, "optical_frequencies_at_gamma_cm-1": [95, 121, 128, 133, 211, 216, 246, 247, 275, 291, 350, 363, 368, 391, 429, 439, 448, 448, 516, 624, 631], "frequencies_at_zone_boundary_cm-1": {"q = (0, 0, 1/2)": [68, 70, 112, 129, 163, 163, 184, 208, 250, 251, 251, 272, 310, 319, 371, 424, 442, 442, 444, 453, 515, 605, 611, 641], "q = (1/2, 0, 0)": [77, 98, 103, 125, 164, 189, 190, 218, 251, 253, 290, 307, 315, 321, 352, 366, 434, 435, 470, 473, 557, 564, 626, 639], "q = (1/2, 0, 1/2)": [83, 113, 121, 150, 154, 176, 178, 203, 249, 256, 282, 306, 312, 318, 337, 351, 440, 441, 442, 450, 576, 576, 613, 621], "q = (1/2, 1/2, 1/2)": [88, 97, 106, 136, 206, 207, 217, 221, 272, 282, 349, 349, 360, 369, 369, 373, 428, 429, 438, 440, 515, 516, 630, 632], "q = (1/2, 1/2, 0)": [97, 107, 122, 163, 206, 210, 249, 253, 253, 292, 319, 319, 363, 380, 423, 425, 441, 447, 452, 454, 515, 515, 610, 612], "q = (0, 1/2, 0)": [105, 140, 152, 191, 206, 240, 250, 251, 262, 264, 295, 308, 396, 398, 414, 417, 472, 474, 476, 479, 483, 485, 610, 612], "q = (0, 1/2, 1/2)": [113, 145, 152, 175, 194, 214, 238, 245, 265, 302, 306, 312, 381, 382, 415, 421, 424, 426, 471, 475, 528, 532, 600, 602]}, "dispersion_cm-1": {"(ζ, 0, 0)": {"ζ = 0": [0, 0, 0, 95, 121, 133, 161, 211, 217, 247, 274, 288, 350, 363, 368, 388, 429, 439, 448, 448, 516, 614, 624, 631], "ζ = 1/8*": [34, 35, 55, 96, 123, 139, 167, 210, 218, 252, 274, 292, 343, 361, 377, 383, 429, 433, 447, 450, 519, 611, 625, 633], "ζ = 1/4*": [59, 64, 100, 108, 127, 156, 184, 206, 222, 268, 275, 301, 323, 354, 368, 386, 429, 437, 444, 457, 527, 602, 626, 636], "ζ = 3/8*": [73, 88, 102, 127, 148, 175, 200, 213, 221, 282, 291, 292, 308, 340, 355, 374, 430, 439, 461, 466, 538, 585, 626, 638], "ζ = 1/2": [77, 98, 103, 125, 164, 189, 190, 218, 251, 253, 290, 307, 315, 321, 352, 366, 434, 435, 470, 473, 557, 564, 626, 639]}, "(0, ζ, 0)": {"ζ = 0": [0, 0, 0, 95, 121, 128, 168, 211, 216, 246, 275, 291, 350, 362, 368, 391, 429, 439, 448, 448, 516, 614, 624, 631], "ζ = 1/8*": [53, 54, 93, 124, 140, 146, 187, 215, 229, 265, 273, 297, 339, 370, 379, 400, 432, 444, 445, 462, 510, 605, 621, 624], "ζ = 1/4": [83, 98, 134, 150, 179, 210, 212, 227, 262, 267, 305, 313, 320, 344, 403, 425, 436, 442, 479, 493, 495, 573, 600, 627], "ζ = 3/8*": [99, 127, 149, 181, 203, 215, 250, 252, 273, 279, 286, 299, 362, 376, 423, 427, 440, 451, 481, 488, 504, 525, 600, 622], "ζ = 1/2": [105, 140, 152, 191, 206, 240, 250, 251, 262, 264, 295, 308, 396, 398, 414, 417, 472, 474, 476, 479, 483, 485, 610, 612]}, "(0, 0, ζ)": {"ζ = 0": [0, 0, 0, 95, 121, 128, 133, 211, 216, 246, 247, 276, 348, 363, 368, 370, 429, 439, 448, 448, 515, 611, 624, 631], "ζ = 1/8*": [31, 32, 56, 97, 125, 133, 137, 211, 221, 246, 247, 275, 345, 363, 364, 379, 428, 441, 447, 447, 515, 609, 627, 629], "ζ = 1/4*": [53, 55, 102, 103, 140, 145, 148, 210, 232, 248, 248, 273, 335, 346, 367, 405, 427, 445, 445, 446, 514, 607, 623, 634], "ζ = 3/8*": [64, 67, 109, 123, 157, 158, 169, 209, 245, 249, 250, 272, 320, 327, 370, 425, 432, 443, 443, 451, 515, 605, 615, 639], "ζ = 1/2": [68, 70, 112, 129, 163, 163, 184, 208, 250, 251, 251, 272, 310, 319, 371, 424, 442, 442, 444, 453, 515, 605, 611, 641]}}, "density_of_states": {"bin_width_cm-1": 40, "percent_of_modes": [0, 1, 8, 7, 6, 10, 9, 9, 5, 8, 10, 9, 4, 3, 2, 9, 0]}, "mean_frequency_cm-1": 334, "mean_frequency_by_element_cm-1": {"Ca": 249, "Hf": 141, "Zr": 204, "N": 458}, "debye_temperature_of_the_mean_frequency_K": 642, "widest_gap_cm-1": 0, "zero_point_energy_meV_per_atom": 62.2, "vibrational_free_energy_meV_per_atom": {"50 K": 62, "100 K": 61, "200 K": 52, "298 K": 36, "600 K": -50, "1000 K": -220}, "vibrational_entropy_J_per_K_mol_atoms": {"50 K": 0.9, "100 K": 4.1, "200 K": 12.1, "298 K": 19.2, "600 K": 34.5, "1000 K": 46.8}, "isochoric_heat_capacity_J_per_K_mol_atoms": {"50 K": 2.3, "100 K": 7.6, "200 K": 15.7, "298 K": 19.7, "600 K": 23.4, "1000 K": 24.4}, "isochoric_specific_heat_at_298_K_J_per_g_K": 0.389, "mean_on_site_force_constant_N_per_m": {"Ca": 157, "Hf": 269, "Zr": 269, "N": 182}, "rms_displacement_along_one_axis_at_298_K_Å": {"Ca": 0.064, "Hf": 0.058, "Zr": 0.058, "N": 0.065}, "rms_displacement_along_one_axis_at_0_K_Å": {"Ca": 0.043, "Hf": 0.028, "Zr": 0.033, "N": 0.053}, "rms_displacement_by_axis_at_298_K_Å": {"Ca": {"a": 0.065, "b": 0.065, "c": 0.064}, "Hf": {"a": 0.057, "b": 0.058, "c": 0.057}, "Zr": {"a": 0.059, "b": 0.058, "c": 0.059}, "N": {"a": 0.065, "b": 0.065, "c": 0.064}}}, "ground_state": {"method": "r²SCAN", "program": "dft", "energy_above_hull_meV_per_atom": 1, "magnetic_order": "none"}, "notes_on_the_results": {"notes": ["The optical frequencies at Γ are without the shift of the longitudinal modes, which takes none above the highest.", "The zone's boundary is listed only where a wave doubles the cell. The softest mode there has 82% of its kinetic energy on Hf and 16% on Zr, and moves the atoms mostly along b. Hf moves furthest.", "The spectrum has no gap wider than 6 cm⁻¹.", "The remaining notes are on the crystal's structure and ground state.", "At its size, the gap in r²SCAN is typically 20 to 40% too narrow, by our tests, and can be under half the real one."]}, "run_times": {"this_property": ["r²SCAN single point (8 atoms, 576 k-points): 43 s on 4 vCPUs (Intel Xeon).", "r²SCAN single point, 102 runs: from 16 s (8 atoms, 576 k-points) to 2.5 min (32 atoms, 144 k-points) on 16 vCPUs (Intel Xeon), summing to 76 min.", "r²SCAN DFPT permittivity and Born charges with their ground state (8 atoms, 240 k-points, 728-point k-mesh for the density and further k-points of its own for the field's response): 57 s on 16 vCPUs (AMD EPYC).", "phonopy, phonon spectrum and thermal properties from given force constants (8 atoms): 2 s on 4 vCPUs (Intel Xeon).", "phonopy, phonon density of states from given force constants (8 atoms): 2 s on 4 vCPUs (Intel Xeon).", "phonopy, phonon dispersion from given force constants (8 atoms): 1 s on 4 vCPUs (Intel Xeon).", "Together these used 21 vCPU-hours."]}}